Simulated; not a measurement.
{"formula": "DyTiO3Cl", "space_group": "C2/m", "property": "electronic permittivity and Born charges", "method": {"name": "HSE06 perturbation theory, with the ions held, on the structure from r²SCAN", "program": "our DFT code", "known_error": "In our tests of HSE06 on 19 crystals without moments, the electronic permittivity was typically 2% from the measured one, and at worst 35% too low, but no tested crystal had 4f in the core."}, "notes": ["The indices and the reflectance, at normal incidence, hold well below the gap and above the vibrations, and the polarisability is by Clausius and Mossotti's relation. A single permittivity is a mean over directions, and the single index and the reflectance follow from the mean electronic permittivity. The principal indices are listed lowest first, and the birefringence is their spread.", "Tensors have x along a and y in the plane of a and b, and a Born tensor is that of the atom at its site's listed position, with a row for each direction of the field. An element's sites are numbered in the structure's order.", "The structure's stability wasn't tested in HSE06.", "The remaining notes are on the crystal's structure and ground state.", "Dy is calculated as trivalent, with its 4f electrons held in the core, so their moment and levels are left out. Its PAW file is pslibrary's, regenerated with an added f projector that was set by agreement with VASP.", "The gap in r²SCAN is usually too narrow, but the 4f levels that are left out, above all Pr's and Tb's, can really lie inside a wide gap, and make the real one narrower still."], "structure": {"cell": {"a": 9.758, "b": 3.886, "c": 9.818, "beta": 106.74}, "sites": [["Dy", "4i", 0.222, 0, 0.2043], ["Ti", "4i", 0.3811, 0, 0.57], ["O", "4i", 0.1684, 0, 0.4351], ["O", "4i", 0.3502, 0, 0.7483], ["O", "4i", 0.4222, 0, 0.3757], ["Cl", "4i", 0.113, 0, 0.9041]], "relaxed_in": "r²SCAN", "starting_structure": "a calculated one from the Materials Project"}, "values": {"electronic_permittivity": 4.03, "refractive_index": 2.01, "principal_refractive_indices": [1.952, 2.019, 2.051], "birefringence": 0.099, "reflectance_below_the_gap": 0.112, "electronic_polarisability_Å3_per_formula_unit": 10.7, "electronic_permittivity_tensor": [[4.17, 0, -0.11], [0, 4.08, 0], [-0.11, 0, 3.85]], "born_charges_e": [{"site": "Dy", "mean": 3.99, "tensor": [[3.73, 0, 0.33], [0, 4.17, 0], [0, 0, 4.07]]}, {"site": "Ti", "mean": 5.08, "tensor": [[5.86, 0, -0.77], [0, 5.36, 0], [-0.37, 0, 4.01]]}, {"site": "O1", "mean": -2.64, "tensor": [[-2.07, 0, -0.28], [0, -4.31, 0], [-0.31, 0, -1.54]]}, {"site": "O2", "mean": -2.57, "tensor": [[-2.03, 0, 1.16], [0, -3.09, 0], [0.92, 0, -2.58]]}, {"site": "O3", "mean": -2.54, "tensor": [[-4.18, 0, -0.47], [0, -1.04, 0], [-0.32, 0, -2.39]]}, {"site": "Cl", "mean": -1.32, "tensor": [[-1.31, 0, 0.04], [0, -1.09, 0], [0.07, 0, -1.56]]}]}, "ground_state": {"method": "r²SCAN", "program": "our DFT code", "energy_above_hull_meV_per_atom": 0, "magnetic_order_without_4f_moments": "none"}, "notes_on_the_results": {"notes": ["The field's first k-mesh was too coarse, so HSE06's response is from a finer one."]}, "run_times": {"this_property": ["Our DFT code, HSE06 single point (12 atoms, 16 k-points): 31 s on 16 vCPUs (AMD EPYC).", "Our DFT code, HSE06 DFPT permittivity and Born charges with their ground state, 2 runs (12 atoms): 3.8 min (16 k-points) and 9.3 min (54 k-points) on 16 vCPUs (AMD EPYC).", "Together these used 3.6 vCPU-hours."]}}